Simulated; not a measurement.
{"formula": "In5As3Se3", "space_group": "Pmm2", "property": "dielectric response", "method": {"name": "r²SCAN perturbation theory for the field, and r²SCAN+rVV10 finite displacements for the vibrations, at 0 K", "program": "dft", "known_error": "In our tests against measurements, in r²SCAN, electronic permittivities of main-group and closed-shell compounds were typically 4% too high (65 crystals), and static ones under 20 were 4% off (85, mostly measured at room temperature)."}, "notes": ["In our tests on crystals that have gaps under 1.5 eV and no Pb or Bi, the electronic permittivity was up to 40% off.", "The indices and the reflectance, at normal incidence, hold well below the gap and above the vibrations, and the polarisability is by Clausius and Mossotti's relation. A single permittivity is a mean over directions, and the single index and the reflectance follow from the mean electronic permittivity. The principal indices are listed lowest first, and the birefringence is their spread.", "Tensors have x along a and y in the plane of a and b, and a Born tensor is that of the atom at its site's listed position, with a row for each direction of the field. An element's sites are numbered in the structure's order.", "The listed frequencies are harmonic, at Γ and transverse, with each degenerate set given once. Stability away from Γ wasn't calculated.", "The static permittivity is for a cell that keeps its shape, so it leaves out any part from a piezoelectric strain."], "caution": "Some of these results are doubtful; see the notes after them.", "values": {"static_permittivity": 13.2, "electronic_permittivity": 9.13, "ionic_permittivity": 4.06, "refractive_index": 3.02, "principal_refractive_indices": [2.99, 2.997, 3.078], "birefringence": 0.087, "reflectance_below_the_gap": 0.253, "electronic_polarisability_Å3_per_formula_unit": 55.7, "static_permittivity_tensor": [[15.7, 0, 0], [0, 12.0, 0], [0, 0, 11.9]], "electronic_permittivity_tensor": [[9.47, 0, 0], [0, 8.98, 0], [0, 0, 8.94]], "born_charges_e": [{"site": "In1", "mean": 2.32, "tensor": [[2.51, 0, 0], [0, 2.01, 0], [0, 0, 2.44]]}, {"site": "In2", "mean": 2.94, "tensor": [[2.96, 0, 0], [0, 3.41, -0.7], [0, 0.9, 2.45]]}, {"site": "In3", "mean": 2.52, "tensor": [[2.61, 0, 0], [0, 2.23, 0.1], [0, 0.01, 2.72]]}, {"site": "As1", "mean": -2.22, "tensor": [[-2.47, 0, 0], [0, -1.89, 0], [0, 0, -2.3]]}, {"site": "As2", "mean": -2.23, "tensor": [[-2.28, 0, 0], [0, -2.14, -0.02], [0, -0.21, -2.28]]}, {"site": "Se1", "mean": -2.01, "tensor": [[-0.89, 0, 0], [0, -3.53, 0], [0, 0, -1.61]]}, {"site": "Se2", "mean": -2.27, "tensor": [[-2.87, 0, 0], [0, -1.79, 0.87], [0, 0.59, -2.15]]}], "infrared_active_frequencies_cm-1": [30, 42, 45, 51, 54, 60, 78, 80, 88, 110, 142, 165, 167, 170, 189, 194, 207, 213, 216, 219, 222, 223, 227, 230, 236, 242], "permittivity_that_each_adds": [0.95, 0.02, 0.05, 0.0, 0.08, 0.09, 0.0, 0.04, 0.13, 0.01, 0.04, 0.03, 0.69, 0.01, 0.18, 0.08, 0.15, 0.31, 0.29, 0.28, 0.11, 0.46, 0.01, 0.01, 0.02, 0.02], "other_optical_frequencies_cm-1": [30, 54, 167, 220], "highest_polar_longitudinal_frequency_cm-1": 248}, "structure": {"cell": {"a": 4.221, "b": 12.622, "c": 5.993}, "sites": [["In", "1a", 0, 0, 0], ["In", "2g", 0, 0.3454, 0.0093], ["In", "2h", 0.5, 0.1721, 0.5038], ["As", "1c", 0.5, 0, 0.2573], ["As", "2g", 0, 0.1735, 0.7608], ["Se", "1b", 0, 0.5, 0.7416], ["Se", "2h", 0.5, 0.351, 0.2812]], "relaxed_in": "r²SCAN+rVV10", "starting_structure": "a calculated one, made by putting other elements into a structure from the Materials Project or the Crystallography Open Database and relaxing it with the learned potential PET-OMat"}, "ground_state": {"method": "r²SCAN+rVV10", "program": "dft", "energy_above_hull_meV_per_atom": 15, "magnetic_order": "none"}, "notes_on_the_results": {"notes": ["The least direct gap is only 0.40 eV in r²SCAN, whose gaps are usually too narrow, so the electronic permittivity and the figures that follow from it may be too large. In our tests r²SCAN's ε∞ was 7% above measurement in GaAs, but 29% in Cu₂O, whose band edge has d states.", "Of the 4.06 that the ions add to the mean permittivity, 0.95 comes from the vibration at 30 cm⁻¹ (kinetic energy 91% Se), 0.69 from that at 167 cm⁻¹ (67% Se and 33% In) and 0.46 from that at 223 cm⁻¹ (47% As, 35% In and 18% Se). The polar vibrations' mean frequency, weighted by what each adds and taken over inverse squares, is 57 cm⁻¹.", "The lowest optical vibration's kinetic energy is 91% Se, and the highest one's 45% Se, 37% In and 19% As.", "The remaining notes are on the crystal's structure and ground state.", "In r²SCAN+rVV10, a gap as narrow as this crystal's is often half the real one, or less."]}, "run_times": {"this_property": ["r²SCAN+rVV10 finite-difference Γ-point phonons with their ground state (11 atoms, 150 k-points): 3.2 min on 16 vCPUs (AMD EPYC).", "r²SCAN DFPT permittivity and Born charges with their ground state (11 atoms, 150 k-points, further k-points of its own for the field's response): 82 s on 16 vCPUs (AMD EPYC).", "Together these used 74 vCPU-minutes."]}}